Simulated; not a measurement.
{"material": "amorphous SiO₂/largely crystalline HfO₂ with an oxide layer of Ge, at 3.6×10¹⁴ cations/cm²", "family": "thinner and thicker dipole layers between amorphous silica and largely crystalline hafnia", "design": {"dopant": "Ge", "codopant": null, "share": 50, "cations": 4}, "added_cations_1e14_per_cm2": {"Ge": 3.63}, "method": "Learned potentials made this structure. NEP89 quenched the two films, and PET-MAD relaxed them, and then, with every mass set to 25 u, melted the middle of the stack at 5000 K, held it at 3200 K for 4.5 ps, cooled it to 1400 K in 9 ps and then to 100 K, and relaxed it. r²SCAN at 500 eV (PAW, Γ point, dipole correction) then relaxed it for up to 12 steps, towards 0.12 eV/Å. Atoms tagged 0 stayed where the potentials put them, and those tagged 2 moved as one body. The undoped stacks' and crystalline oxides' values were calculated beforehand in the DFT code, with the same PAW files. A threshold shift is the vacuum step of a blank, which is the same stack with a layer of HfO₂, less this stack's. The blank's layer has as many cations as this one. What HSE06 adds to the blank is taken from a blank with eight. No cell was tested for whether bonds still join the silica to the hafnia.", "check_against_measurements": "At this dose the method failed its check. With La, Al and Y, mean shifts from the blank were 0.165 V off, where predicting no shift gives 0.166, though the three came out in the measured order. From the stack with no layer, which wasn't the check's zero, they were 0.05 V off. The measured values were interpolated or scaled from other doses, and the other elements and quantities are unchecked at this one. No measured shift was compared for Ge.", "limits": "There is no silicon channel, gate metal or fixed charge, and the layer was put at the interface by hand. The potentials have no explicit long-range electrostatics. PET-MAD's energies favour large dipoles more than r²SCAN's do, so it probably exaggerates differences between layers. The slab's free faces can set its gap. The melt's height is fixed by an assumed volume for each oxide, which the added thickness mostly repeats.", "note": "This is one small glass. Its step scatters from glass to glass by 0.6 to 1.2 V, depending on the layer, so only the mean of many is a prediction. A state's shares are as the DFT code divides it among the atoms, and another division would give other shares.", "zero_of_the_shifts": "The blank only adds HfO₂ to HfO₂, which should shift nothing, yet its vacuum step lies 0.21 ± 0.05 V from that of the stack with no layer, for an unknown cause. So the zero of these shifts is unsure by about that much, and those from the blank were mostly more negative than the measured ones.", "threshold_shift_of_all_cells_V": {"mean": 0.013, "standard_error": 0.075, "cells": 125, "mean_from_the_stack_with_no_layer": 0.232}, "r2SCAN": {"vacuum_step_hafnia_less_silica_eV": -0.498, "slab_gap_eV": 3.979, "highest_filled_state_shares": {"O": 0.95, "Si": 0.0, "Hf": 0.05, "Ge": 0.0}, "lowest_empty_state_shares": {"O": 0.61, "Si": 0.11, "Hf": 0.01, "Ge": 0.27}, "threshold_shift_V": 0.207, "largest_force_left_eV_per_angstrom": 0.041, "dopants": {"Ge": {"effective_coordination_number": 3.91, "oxygen_bond_angstrom": 1.753, "share_of_its_oxygens_on_Si": 0.67, "share_of_its_oxygens_on_Hf": 0.33}}, "Si_O_Si_bridges": 41, "oxygens_on_one_Si": 15, "O_O_bonds": 0}, "structure_from_the_learned_potentials": {"cell_angstrom": [10.5, 10.5, 28.0], "elements": "O O O O Si O O Si O Si O Si O O O O O Si Si O O Si Si Si O Si O O O Si O O O Si Si O O O Si O Si O O Si O Si O O Si O O O O O Si O O O O O O Si O Si Si O O O Si O O Si O O Hf O O O O O Hf O Hf Hf O O O Hf Hf O Hf Hf O O Hf Hf O O O O O O O O O Hf O O Hf Hf O O O O O O O Hf O O O Hf Hf Hf O Hf Hf O O O Hf O O O Hf O O O Hf O Hf O Hf O Ge O O O O O Ge O O O Ge Ge", "tags": "111010101100111010101010011111110101000001110000000000011001110011110001112212122212112122222111111122121221212212112121112111222212211221112122111111111111", "positions_angstrom": [[5.727, 4.872, 14.161], [7.606, 7.988, 10.009], [10.283, 3.277, 12.164], [5.884, 2.443, 5.662], [0.538, 1.935, 11.758], [0.564, 1.267, 5.576], [7.929, 4.153, 11.35], [8.22, 1.629, 8.462], [9.061, 6.027, 9.272], [4.486, 4.664, 15.293], [4.979, 0.571, 7.427], [3.121, 4.092, 7.844], [6.269, 9.23, 11.956], [0.252, 8.031, 10.095], [1.683, 9.812, 14.158], [8.508, 2.124, 5.422], [0.522, 1.534, 15.126], [9.2, 8.319, 6.039], [1.539, 7.737, 9.091], [8.0, 7.351, 5.433], [5.509, 0.672, 10.102], [5.835, 0.018, 8.68], [6.52, 7.767, 11.233], [1.862, 1.843, 8.939], [3.276, 1.653, 5.793], [4.424, 7.834, 9.21], [8.255, 2.031, 10.003], [3.531, 4.604, 9.372], [10.167, 5.734, 11.565], [2.668, 9.631, 15.474], [8.657, 4.928, 13.646], [1.259, 6.094, 9.238], [7.012, 6.582, 7.71], [10.383, 6.399, 10.117], [3.934, 6.487, 6.331], [2.94, 8.259, 9.723], [9.583, 1.3, 7.658], [5.411, 6.386, 5.637], [4.66, 1.943, 6.611], [0.157, 7.94, 5.39], [6.974, 6.236, 6.108], [10.427, 0.662, 12.579], [3.245, 2.038, 9.812], [9.25, 4.548, 12.201], [1.915, 0.639, 7.847], [9.534, 1.0, 6.055], [1.792, 3.168, 7.976], [2.84, 7.321, 5.472], [8.152, 7.243, 8.67], [7.395, 0.229, 8.274], [2.162, 9.77, 5.586], [4.149, 7.168, 7.773], [7.429, 4.682, 5.79], [3.195, 5.057, 6.556], [1.643, 8.293, 5.969], [5.762, 3.284, 10.2], [5.183, 7.163, 10.486], [9.048, 9.944, 5.788], [7.467, 2.858, 7.704], [6.994, 6.765, 12.39], [3.795, 3.543, 11.861], [7.145, 2.824, 10.918], [4.41, 3.12, 7.7], [1.981, 0.748, 6.202], [4.133, 3.366, 10.268], [0.776, 1.733, 10.174], [5.441, 8.992, 8.774], [1.928, 1.819, 12.861], [7.337, 3.072, 6.096], [9.196, 7.953, 7.642], [1.437, 8.235, 7.566], [0.963, 0.712, 13.864], [5.912, 3.203, 16.816], [0.262, 0.86, 18.716], [2.191, 0.515, 22.182], [0.439, 6.914, 22.607], [7.218, 5.77, 18.308], [2.195, 9.762, 20.598], [7.558, 8.585, 18.941], [5.692, 9.769, 20.595], [9.19, 0.516, 22.18], [5.692, 7.242, 20.796], [9.152, 10.047, 18.5], [5.691, 0.519, 22.179], [7.382, 3.334, 18.988], [9.06, 0.898, 16.904], [5.691, 1.992, 20.789], [7.432, 1.974, 17.408], [7.442, 8.356, 21.078], [7.442, 4.473, 22.552], [5.691, 5.768, 22.184], [0.443, 3.101, 21.08], [3.943, 4.473, 22.555], [3.649, 3.99, 16.687], [7.624, 7.371, 17.14], [0.19, 2.225, 16.984], [6.851, 1.771, 12.15], [3.946, 5.756, 18.746], [3.128, 5.428, 14.649], [1.069, 4.117, 16.382], [0.442, 4.471, 22.552], [9.192, 7.237, 20.786], [0.418, 3.667, 18.866], [7.445, 6.916, 22.606], [9.614, 6.376, 17.717], [7.442, 3.106, 21.078], [2.192, 7.234, 20.792], [9.152, 8.767, 16.845], [3.94, 8.354, 21.082], [9.029, 4.657, 18.51], [7.442, 9.724, 22.554], [0.44, 9.721, 22.549], [7.422, 0.611, 18.904], [2.192, 1.984, 20.791], [5.925, 0.689, 16.857], [3.907, 8.577, 18.886], [3.939, 6.914, 22.61], [5.536, 4.571, 18.32], [9.193, 1.987, 20.791], [2.05, 6.328, 17.278], [4.023, 3.194, 18.98], [2.394, 4.316, 18.314], [3.941, 3.105, 21.08], [4.049, 7.284, 17.309], [3.496, 0.493, 15.547], [2.061, 10.473, 18.627], [2.191, 5.765, 22.184], [5.691, 4.52, 20.597], [3.941, 1.664, 22.606], [3.943, 9.723, 22.556], [4.165, 1.889, 16.834], [7.44, 1.666, 22.604], [9.189, 9.765, 20.596], [4.008, 0.557, 18.474], [5.722, 9.888, 18.458], [9.192, 4.514, 20.594], [0.441, 1.663, 22.61], [0.47, 8.717, 18.913], [0.377, 7.759, 17.019], [3.415, 8.234, 15.623], [9.191, 5.767, 22.178], [0.574, 6.838, 15.202], [0.442, 8.351, 21.078], [2.194, 4.513, 20.599], [1.662, 5.557, 15.592], [4.389, 0.739, 12.742], [8.968, 3.417, 16.965], [5.182, 5.783, 16.451], [7.573, 6.865, 15.247], [2.165, 1.946, 17.568], [7.156, 5.863, 13.92], [5.821, 8.334, 17.124], [1.646, 9.556, 16.808], [4.177, 2.951, 14.652], [3.73, 2.328, 13.104], [5.808, 0.389, 11.796]]}, "structure_after_r2SCAN": {"cell_angstrom": [10.5, 10.5, 28.0], "elements": "O O O O Si O O Si O Si O Si O O O O O Si Si O O Si Si Si O Si O O O Si O O O Si Si O O O Si O Si O O Si O Si O O Si O O O O O Si O O O O O O Si O Si Si O O O Si O O Si O O Hf O O O O O Hf O Hf Hf O O O Hf Hf O Hf Hf O O Hf Hf O O O O O O O O O Hf O O Hf Hf O O O O O O O Hf O O O Hf Hf Hf O Hf Hf O O O Hf O O O Hf O O O Hf O Hf O Hf O Ge O O O O O Ge O O O Ge Ge", "tags": "111010101100111010101010011111110101000001110000000000011001110011110001112212122212112122222111111122121221212212112121112111222212211221112122111111111111", "positions_angstrom": [[5.742, 4.858, 14.012], [7.607, 8.025, 9.974], [10.269, 3.274, 12.127], [5.884, 2.443, 5.662], [0.502, 1.935, 11.698], [0.564, 1.267, 5.576], [7.927, 4.165, 11.319], [8.22, 1.629, 8.462], [9.06, 6.033, 9.273], [4.495, 4.703, 15.145], [4.979, 0.571, 7.427], [3.121, 4.092, 7.844], [6.288, 9.235, 11.936], [0.251, 8.034, 10.087], [1.686, 9.76, 13.961], [8.508, 2.124, 5.422], [0.535, 1.48, 14.989], [9.2, 8.319, 6.039], [1.539, 7.74, 9.093], [8.0, 7.351, 5.433], [5.514, 0.69, 10.088], [5.835, 0.018, 8.68], [6.532, 7.783, 11.199], [1.862, 1.843, 8.939], [3.276, 1.653, 5.793], [4.419, 7.841, 9.209], [8.25, 2.035, 10.0], [3.537, 4.616, 9.356], [10.178, 5.728, 11.549], [2.69, 9.637, 15.272], [8.658, 4.91, 13.621], [1.259, 6.097, 9.222], [7.012, 6.582, 7.71], [10.389, 6.404, 10.11], [3.934, 6.487, 6.331], [2.936, 8.264, 9.722], [9.583, 1.3, 7.658], [5.411, 6.386, 5.637], [4.66, 1.943, 6.611], [0.157, 7.94, 5.39], [6.974, 6.236, 6.108], [10.388, 0.641, 12.465], [3.238, 2.043, 9.809], [9.249, 4.548, 12.176], [1.915, 0.639, 7.847], [9.534, 1.0, 6.055], [1.792, 3.168, 7.976], [2.84, 7.321, 5.472], [8.152, 7.243, 8.67], [7.395, 0.229, 8.274], [2.162, 9.77, 5.586], [4.149, 7.168, 7.773], [7.429, 4.682, 5.79], [3.195, 5.057, 6.556], [1.643, 8.293, 5.969], [5.758, 3.294, 10.185], [5.192, 7.169, 10.467], [9.048, 9.944, 5.788], [7.467, 2.858, 7.704], [7.053, 6.755, 12.299], [3.775, 3.555, 11.827], [7.138, 2.834, 10.91], [4.41, 3.12, 7.7], [1.981, 0.748, 6.202], [4.132, 3.375, 10.25], [0.738, 1.747, 10.117], [5.428, 8.998, 8.764], [1.905, 1.794, 12.751], [7.337, 3.072, 6.096], [9.196, 7.953, 7.642], [1.437, 8.235, 7.566], [0.941, 0.654, 13.73], [5.898, 3.271, 16.612], [0.274, 0.897, 18.509], [2.182, 0.569, 21.972], [0.43, 6.967, 22.396], [7.216, 5.819, 18.123], [2.186, 9.815, 20.388], [7.561, 8.65, 18.739], [5.683, 9.823, 20.384], [9.182, 0.57, 21.97], [5.683, 7.296, 20.585], [9.156, 10.107, 18.293], [5.682, 0.572, 21.968], [7.37, 3.38, 18.774], [9.058, 0.953, 16.71], [5.682, 2.046, 20.578], [7.422, 2.03, 17.187], [7.434, 8.409, 20.868], [7.433, 4.527, 22.341], [5.682, 5.822, 21.973], [0.434, 3.155, 20.87], [3.934, 4.526, 22.344], [3.643, 4.054, 16.52], [7.628, 7.431, 16.991], [0.19, 2.276, 16.806], [6.845, 1.781, 12.141], [3.951, 5.826, 18.559], [3.146, 5.45, 14.463], [1.075, 4.15, 16.163], [0.433, 4.525, 22.341], [9.183, 7.291, 20.575], [0.406, 3.714, 18.652], [7.436, 6.969, 22.395], [9.606, 6.418, 17.509], [7.434, 3.159, 20.867], [2.183, 7.288, 20.582], [9.154, 8.82, 16.641], [3.932, 8.407, 20.872], [9.016, 4.705, 18.305], [7.433, 9.777, 22.343], [0.431, 9.775, 22.338], [7.412, 0.67, 18.683], [2.183, 2.038, 20.58], [5.91, 0.744, 16.64], [3.864, 8.655, 18.667], [3.931, 6.968, 22.4], [5.532, 4.62, 18.144], [9.184, 2.041, 20.58], [2.048, 6.36, 17.073], [4.016, 3.252, 18.778], [2.386, 4.38, 18.125], [3.932, 3.158, 20.87], [4.048, 7.336, 17.121], [3.466, 0.53, 15.333], [2.082, 10.501, 18.42], [2.182, 5.818, 21.973], [5.682, 4.574, 20.386], [3.932, 1.718, 22.396], [3.934, 9.776, 22.345], [4.148, 1.943, 16.632], [7.432, 1.72, 22.393], [9.18, 9.819, 20.385], [4.014, 0.622, 18.275], [5.715, 9.958, 18.252], [9.184, 4.568, 20.384], [0.433, 1.716, 22.399], [0.467, 8.751, 18.697], [0.365, 7.803, 16.808], [3.467, 8.258, 15.396], [9.182, 5.821, 21.967], [0.596, 6.888, 14.99], [0.434, 8.404, 20.867], [2.185, 4.567, 20.388], [1.668, 5.596, 15.386], [4.351, 0.727, 12.64], [8.961, 3.471, 16.76], [5.182, 5.836, 16.265], [7.564, 6.926, 15.096], [2.169, 1.987, 17.365], [7.16, 5.864, 13.828], [5.816, 8.381, 16.956], [1.678, 9.556, 16.603], [4.176, 2.958, 14.536], [3.689, 2.301, 13.025], [5.819, 0.39, 11.777]]}, "run_times": ["melt and quench of 2 cells with the learned potential PET-MAD, 64 runs (156 atoms): 2,518 to 5,607 s each on 4 vCPUs (AMD EPYC, Intel Xeon).", "r²SCAN relaxation, 128 runs (156 atoms): 89 to 1,239 s each on 16 vCPUs (AMD EPYC, Intel Xeon).", "HSE06 single point, 3 runs (156 atoms): 444 to 1,556 s each on 16 vCPUs (AMD EPYC, Intel Xeon)."]}